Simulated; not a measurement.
{"formula": "Sc4Mg3Bi", "space_group": "C2/m", "property": "electric field gradients and quadrupole couplings", "method": {"name": "r²SCAN", "program": "dft", "known_error": "In our tests on 74 crystals, none a known magnet or with a U, 83 quadrupole couplings lay typically 10% from the measured ones, but small ones can be far off, and in four salts with nearly degenerate d orbitals Fe's Mössbauer splittings were mostly 1.6 to 3 times too large."}, "notes": ["The gradients are for atoms at rest. Vzz is the tensor's principal value of largest size. A coupling is the size of eQVzz/h, for the isotope's tabulated quadrupole moment Q (Stone, IAEA, INDC(NDS)-0833, 2021, and for Bi arXiv:2503.19488). A site's number counts its element's sites in the structure's order. The gradients are calculated with harder PAW data than usual, which can change the gradients at elements other than Bi by about a tenth.", "Spin–orbit coupling is left out, which can move the gradients at and beside Bi. In our tests it moved some heavy elements' by next to nothing, and Bi's in Bi₂Se₃ by over half.", "The gradients are those of the magnetic state, whose order, uneven filling of the orbitals or slight distortion can give a site a gradient or an asymmetry that the structure's symmetry forbids. Where it makes a site's atoms differ, the largest is given. An NQR line leaves out the hyperfine field of that order, which would split it."], "caution": "Some of these results are doubtful; see the notes after them.", "values": {"sites": {"Sc1": {"Vzz_1e21_V_per_m2": 2.27, "asymmetry": 0.49, "isotope": "45Sc", "quadrupole_coupling_size_MHz": 12.1, "highest_NQR_line_MHz": 2.53}, "Sc2": {"Vzz_1e21_V_per_m2": 1.86, "asymmetry": 0.32, "isotope": "45Sc", "quadrupole_coupling_size_MHz": 9.87, "highest_NQR_line_MHz": 2.09}, "Mg1": {"Vzz_1e21_V_per_m2": 0.34, "asymmetry": 0.99, "isotope": "25Mg", "quadrupole_coupling_size_MHz": 1.62, "highest_NQR_line_MHz": 0.431}, "Mg2": {"Vzz_1e21_V_per_m2": -1.82, "asymmetry": 0.16, "isotope": "25Mg", "quadrupole_coupling_size_MHz": 8.78, "highest_NQR_line_MHz": 2.62}, "Bi": {"Vzz_1e21_V_per_m2": -14.9, "asymmetry": 0.03, "Vzz_axis": "at 41° to its shortest bond (to Sc)", "isotope": "209Bi", "quadrupole_coupling_size_MHz": 152, "highest_NQR_line_MHz": 25.3}}}, "structure": {"cell": {"a": 10.067, "b": 4.541, "c": 9.256, "beta": 117.59}, "sites": [["Sc", "4i", 0.2484, 0, 0.3787], ["Sc", "4i", 0.2498, 0, 0.8703], ["Mg", "2a", 0, 0, 0], ["Mg", "4i", 0.4974, 0, 0.237], ["Bi", "2c", 0, 0, 0.5]], "relaxed_in": "r²SCAN", "starting_structure": "a calculated one from the Alexandria database"}, "ground_state": {"method": "r²SCAN", "program": "dft", "energy_above_hull_meV_per_atom": 69, "magnetic_order": "antiferromagnetic"}, "notes_on_the_results": {"notes": ["By Löwdin's projections, Bi's p orbital along the axis of Vzz holds 1.37 electrons, and the two across it 1.41 each on average. These counts move charge from anions to cations, so they compare only between sites with like neighbours, and to about 0.03 electron. In our tests an imbalance of under 0.2 electron followed the gradient poorly.", "At Sc1, Sc2, Mg1 and Mg2, a coarser mesh of k-points may change the gradient by up to a quarter, or by 0.04 × 10²¹ V/m² where it is small.", "Where the asymmetry is near 1, Vzz's sign and axis say little.", "The remaining notes are on the crystal's structure and ground state.", "The crystal's relaxation began in space group R-3m with 8 atoms in the primitive cell, and didn't keep that symmetry.", "Only some starts reach its moments, and DFT often gives such a metal moments that the real one lacks, so this one's may not be real.", "Against the structure on which the magnetic orders were first compared, the lowest one's relaxation strains the crystal by up to 21.6% and shifts atoms by up to 0.07 Å."]}, "run_times": {"this_property": ["r²SCAN single point with electric field gradients, 2 runs (16 atoms, spin-polarised, 800 eV cutoff): 2.1 min (240 k-points) and 4.4 min (528 k-points) on 16 vCPUs (AMD EPYC).", "r²SCAN single point (16 atoms, 250 k-points, spin-polarised): 76 s on 16 vCPUs (AMD EPYC).", "Together these used 2.1 vCPU-hours."]}}